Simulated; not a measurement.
{"material": "amorphous Hf₃₅Sr₂₃Zr₂₂Al₂₀ oxide", "family": "amorphous high-κ oxides", "design": {"base": "Hf", "second": "Sr", "second_percent": 23, "third": "Zr", "third_percent": 22, "fourth": "Al", "fourth_percent": 20, "nitrogen": 0}, "nominal_atomic_percent": {"Al": 7.49, "Hf": 13.11, "O": 62.55, "Sr": 8.61, "Zr": 8.24}, "method": "One cell of this glass, which learned potentials quenched from the melt and DFT then relaxed. One cell's values scatter about the glass's. Springs kept the hot anions from pairing. So fast a quench leaves more disorder than a real glass has, and the composition may really crystallise or unmix. VASP then calculated the cells in r²SCAN+rVV10 at one k-point, without spin. A cell counts as relaxed if no force is over 0.15 eV/Å. A learned potential proposes how the ions follow a strain or a field, and directions in which it slides are pinned. That can leave one cell's modulus a fifth too high. The moduli are Voigt's averages, an upper bound. Neighbours are counted within 1.32 times the cation's usual distance to its three nearest anions, and their means are over the cations. The mean bond length averages each kind of bond's median. The formation energy is from the elements' crystals and molecules, whose runs had their own cutoff and k-meshes, with no correction. The electrons' responses are plain r²SCAN's. The spectrum is of independent electrons on a finer mesh, with the empty bands raised by HSE06's shift. Tauc's line is fitted where α is 30,000 to 200,000 per cm, and no gap is given where it ends well below the cells' lowest transitions. The index is at 633 nm, from ε∞ in a finite field, with that spectrum's dispersion.", "check_against_measurements": {"summary": "Against measurements on dense films and bulk glasses of oxides and oxynitrides, this method's mean error, and its root-mean-square error in a change, were: density 1% low and 5% (45 cases); Young's modulus 18% low and 21% (29 cases); index 1% high and 3% (34 cases); dielectric constant κ 3% low and 37% (76 cases); Tauc gap 13% low and 23% (31 cases, and 1 with no value). Over amorphous materials of all sorts, they were 1% high and 2% for 50 bond lengths, and 1% high and 13% for 53 coordination numbers. No formation energy or thermal conductivity was compared.", "properties": {"density": {"bar": "met", "least_change_taken_as_resolved": "12%"}, "Young's modulus": {"bar": "missed, with an error in a change of 21% (23% among films), against a bar of 11% and 64% for predicting no change", "least_change_taken_as_resolved": "26%"}, "refractive index": {"bar": "missed, with an error in a change of 4.1% among films, against a bar of 3.5% and 19% for predicting no change", "least_change_taken_as_resolved": "7%"}, "dielectric constant κ": {"bar": "missed, with an error in a change of 37% (45% among films), against a bar of 15% and 90% for predicting no change", "least_change_taken_as_resolved": "57%"}, "Tauc gap": {"bar": "missed, with an error in a change of 23%, against a bar of 9% and 39% for predicting no change", "least_change_taken_as_resolved": "26%"}, "mean bond length": {"bar": "missed, with an error in a change of 2.7% among films, against a bar of 2% and 22% for predicting no change", "least_change_taken_as_resolved": "4%"}, "mean coordination number": {"bar": "missed, with an error in a change of 13% (15% among films), against a bar of 10% and 69% for predicting no change", "least_change_taken_as_resolved": "17%"}}}, "atoms_in_the_cell": {"Al": 8, "Hf": 13, "O": 62, "Sr": 8, "Zr": 8}, "density_g_per_cm3": 6.279, "youngs_modulus_gpa": 129.709, "mean_coordination": 6.108, "mean_bond_length_angstrom": 2.184, "formation_energy_ev_per_atom": -3.562, "static_dielectric_constant": 15.164, "refractive_index": 1.944, "tauc_gap_ev": 5.409, "bulk_modulus_gpa": 110.351, "shear_modulus_gpa": 49.732, "electronic_dielectric_constant": 3.679, "hse06_gap_between_levels_at_gamma_ev": 5.327, "failures": [], "structure_from_the_learned_potential": {"cubic_cell_side_angstrom": 10.966, "positions_angstrom": {"Al": [[1.201, 4.671, 0.777], [0.5, 2.974, 9.224], [0.868, 2.224, 6.861], [10.287, 8.616, 4.888], [10.427, 3.878, 3.04], [7.739, 6.006, 8.814], [3.755, 5.88, 10.096], [7.463, 7.375, 5.885]], "Hf": [[5.729, 1.022, 7.822], [6.214, 7.465, 0.627], [4.391, 10.727, 2.444], [6.241, 0.265, 10.713], [9.961, 0.905, 4.469], [1.826, 6.439, 4.128], [5.035, 7.672, 3.817], [1.506, 1.826, 2.533], [6.374, 10.481, 5.099], [9.724, 1.776, 0.778], [4.147, 4.474, 2.175], [6.599, 3.658, 10.793], [2.447, 6.963, 7.14]], "O": [[0.992, 6.764, 8.435], [2.562, 3.371, 1.604], [1.522, 8.756, 0.004], [0.019, 3.615, 7.658], [1.535, 3.931, 10.166], [10.805, 9.443, 8.904], [7.426, 0.362, 9.041], [10.201, 10.18, 5.584], [7.22, 6.157, 7.143], [6.993, 9.267, 0.209], [1.598, 5.513, 5.859], [9.225, 6.905, 8.875], [4.87, 10.659, 9.093], [5.707, 2.157, 9.672], [9.839, 8.782, 3.184], [9.445, 10.868, 1.475], [7.661, 4.289, 9.195], [0.53, 0.113, 3.405], [6.478, 0.035, 1.887], [5.635, 6.037, 2.127], [6.98, 3.625, 4.021], [3.813, 6.052, 8.314], [6.892, 8.918, 3.761], [2.617, 5.852, 0.553], [4.517, 9.559, 4.291], [0.811, 5.213, 2.832], [5.509, 3.064, 1.735], [10.959, 3.323, 1.399], [0.963, 7.977, 5.157], [4.033, 3.915, 4.111], [4.855, 8.605, 1.897], [0.384, 2.678, 3.973], [0.81, 0.814, 0.878], [3.765, 7.017, 5.361], [5.03, 2.749, 6.853], [2.234, 1.757, 5.877], [7.794, 4.487, 1.221], [1.032, 7.723, 2.434], [8.063, 0.291, 3.941], [2.866, 8.851, 7.447], [10.012, 2.238, 9.868], [6.729, 8.885, 6.455], [7.257, 0.722, 6.511], [3.133, 1.112, 3.395], [6.564, 6.745, 9.831], [4.67, 0.224, 6.254], [5.539, 1.114, 3.949], [9.148, 2.398, 2.847], [4.749, 4.578, 10.746], [9.399, 5.324, 3.411], [4.268, 7.531, 10.621], [9.981, 8.469, 0.7], [3.419, 6.593, 2.904], [2.551, 9.76, 2.188], [10.873, 5.955, 0.368], [10.264, 1.653, 6.259], [1.498, 1.68, 8.493], [6.534, 6.496, 4.628], [7.951, 7.272, 1.86], [7.619, 1.875, 0.555], [4.297, 0.443, 0.573], [9.166, 7.577, 5.707]], "Sr": [[2.341, 10.136, 5.342], [8.628, 2.435, 7.899], [10.351, 5.773, 6.908], [8.87, 9.872, 7.653], [5.23, 5.035, 6.24], [2.064, 10.353, 9.202], [5.186, 8.407, 8.332], [3.386, 2.383, 10.346]], "Zr": [[10.168, 6.819, 1.978], [0.393, 9.776, 1.692], [8.055, 9.482, 2.172], [2.9, 7.91, 1.238], [4.067, 2.087, 5.171], [7.073, 1.989, 2.779], [10.808, 7.743, 9.823], [7.397, 5.266, 3.008]]}}, "structure_relaxed_by_dft": {"cubic_cell_side_angstrom": 10.946, "positions_angstrom": {"Al": [[1.195, 4.67, 0.789], [0.511, 2.995, 9.204], [0.878, 2.237, 6.839], [10.272, 8.605, 4.885], [10.407, 3.866, 3.032], [7.719, 5.987, 8.798], [3.733, 5.861, 10.076], [7.443, 7.354, 5.875]], "Hf": [[5.717, 1.018, 7.802], [6.206, 7.449, 0.631], [4.39, 10.704, 2.435], [6.23, 0.258, 10.693], [9.943, 0.912, 4.467], [1.825, 6.419, 4.116], [5.025, 7.654, 3.809], [1.508, 1.821, 2.534], [6.37, 10.46, 5.085], [9.717, 1.769, 0.768], [4.13, 4.482, 2.148], [6.592, 3.647, 10.775], [2.418, 6.949, 7.118]], "O": [[0.969, 6.756, 8.418], [2.556, 3.355, 1.596], [1.509, 8.744, 0.007], [0.029, 3.625, 7.639], [1.547, 3.952, 10.147], [10.771, 9.449, 8.913], [7.407, 0.352, 9.018], [10.189, 10.169, 5.578], [7.209, 6.126, 7.125], [6.989, 9.244, 0.21], [1.589, 5.491, 5.846], [9.182, 6.922, 8.851], [4.857, 10.637, 9.083], [5.699, 2.153, 9.654], [9.828, 8.762, 3.183], [9.429, 10.845, 1.46], [7.671, 4.276, 9.191], [0.526, 0.12, 3.396], [6.461, 0.031, 1.877], [5.633, 6.03, 2.125], [6.983, 3.601, 4.027], [3.79, 6.043, 8.296], [6.875, 8.89, 3.754], [2.62, 5.836, 0.576], [4.512, 9.547, 4.271], [0.82, 5.195, 2.803], [5.505, 3.066, 1.732], [10.932, 3.328, 1.388], [0.956, 7.949, 5.166], [4.029, 3.932, 4.095], [4.847, 8.588, 1.882], [0.386, 2.678, 3.975], [0.82, 0.824, 0.874], [3.744, 7.016, 5.348], [5.025, 2.745, 6.839], [2.234, 1.762, 5.851], [7.792, 4.455, 1.24], [1.034, 7.709, 2.445], [8.052, 0.273, 3.918], [2.854, 8.838, 7.438], [10.012, 2.238, 9.843], [6.706, 8.859, 6.442], [7.256, 0.725, 6.484], [3.134, 1.106, 3.39], [6.535, 6.701, 9.818], [4.663, 0.224, 6.235], [5.537, 1.106, 3.932], [9.149, 2.376, 2.837], [4.736, 4.566, 10.736], [9.39, 5.307, 3.425], [4.254, 7.512, 10.6], [9.949, 8.452, 0.708], [3.418, 6.584, 2.894], [2.547, 9.745, 2.186], [10.849, 5.952, 0.365], [10.249, 1.661, 6.254], [1.512, 1.697, 8.474], [6.51, 6.475, 4.627], [7.936, 7.247, 1.864], [7.61, 1.868, 0.546], [4.282, 0.45, 0.57], [9.143, 7.566, 5.688]], "Sr": [[2.348, 10.119, 5.333], [8.621, 2.418, 7.897], [10.307, 5.756, 6.88], [8.848, 9.84, 7.646], [5.191, 5.033, 6.249], [2.058, 10.337, 9.185], [5.158, 8.386, 8.319], [3.373, 2.373, 10.317]], "Zr": [[10.14, 6.808, 1.983], [0.4, 9.755, 1.696], [8.051, 9.47, 2.168], [2.895, 7.902, 1.232], [4.07, 2.089, 5.143], [7.064, 1.982, 2.764], [10.772, 7.733, 9.813], [7.385, 5.254, 3.017]]}}, "run_times": ["melt and quench on the learned potential PET-MAD-S 1.6 (with VASP's single points, to correct its pressure), 6 runs (99 to 104 atoms): 8,003 to 12,975 s each on 4 vCPUs (AMD EPYC).", "r²SCAN+rVV10 relaxation in VASP, 6 runs (99 to 104 atoms): 358 to 621 s each on 16 vCPUs (AMD EPYC).", "r²SCAN response to a field in VASP, 4 runs (99 to 101 atoms): 1,465 to 3,751 s each on 16 vCPUs (AMD EPYC).", "r²SCAN+rVV10 force constants in VASP, 4 runs (99 to 101 atoms): 785 to 1,012 s each on 16 vCPUs (AMD EPYC).", "r²SCAN+rVV10 elastic constants in VASP, 6 runs (99 to 104 atoms): 895 to 2,271 s each on 16 vCPUs (AMD EPYC).", "HSE06 levels in VASP, 4 runs (99 to 101 atoms): 174 to 330 s each on 16 vCPUs (AMD EPYC, Intel Xeon).", "r²SCAN optical spectrum in VASP, 4 runs (99 to 101 atoms): 760 to 1,365 s each on 16 vCPUs (AMD EPYC)."]}